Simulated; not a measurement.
{"material": "amorphous Ga₀.₆Al₀.₄O₁.₅ on 3C-SiC", "family": "amorphous insulators on silicon, germanium and other cubic channels", "design": {"channel": "3C-SiC", "host": "Ga", "guest": "Al", "share": 0.4, "nitrogen": 0}, "what": "one cell of amorphous Ga₀.₆Al₀.₄O₁.₅", "formula": "Al20Ga30O75", "method": "Quenched from the melt with the learned potential PET-MAD, which also gave the vibrations, and relaxed with its cell in r²SCAN (our DFT code). The gap with vibrations is from one snapshot, so its difference from the gap at rest is noisy. A gap is at Γ. It passes over one filled level for every 20 anions, and up to as many empty ones that are spread over fewer than ten atoms. The optical permittivity is from r²SCAN in VASP.", "check_against_measurements": {"summary": "This method failed its check, against internal photoemission from one group on 12 channels and photoemission from seven groups on silicon. Between channels, a change in the insulator's conduction edge over the channel's valence edge was 0.68 eV off (root mean square), where 0.5 was allowed and predicting no change gives 0.70. A change of insulator was 0.69 eV off for electrons, against 0.64, and 0.87 for holes, against 0.92. Without silica, both were about twice as far off as predicting no change. Against internal photoemission, the conduction edges of insulators other than silica lay 0.5 eV too low on silicon, on average, and 0.5 eV too high on germanium. Barriers for holes were 0.7 eV too high on average, and Al₂O₃'s and HfO₂'s on silicon 0.9 to 2.3 eV too high. Nine of the alloy channels weren't compared, SiGe among them. The channel's gap, which the barrier for electrons subtracts, is unchecked, as are the density, the permittivity and the bonds.", "properties": {}}, "caveats": ["By our own rule, a cell is partly crystallised if its cations' strongest Bragg peak is over half a perfect crystal's. Glassy ones have 0.15 to 0.4 of it, and some lie between.", "The hybrid's gaps of these glasses can miss those of real films by about 2 eV either way. Silica's is 9.9 eV against a measured 8.9 (Afanas'ev and Stesmans, 2000)."], "quench_ps": 14.4, "partly_crystallised": false, "density_g_cm3": 4.044, "optical_permittivity_zz": 2.996, "gap_ev": {"r2scan": 3.037, "hse06": 4.165, "dielectric_dependent_pbe0": 5.736, "dielectric_dependent_pbe0_with_vibrations": 5.477}, "cations": {"Al": {"anions_around": 4.65, "median_bond_angstrom": 1.819}, "Ga": {"anions_around": 4.333, "median_bond_angstrom": 1.88}}, "largest_force_left_ev_angstrom": 0.038, "structure_from_learned_potential": {"lattice_angstrom": [[11.63, 0.0, 0.0], [0.0, 11.63, 0.0], [0.0, 0.0, 11.63]], "sites_fractional": [["O", 0.9514, 0.4438, 0.6715], ["O", 0.9992, 0.1209, 0.0698], ["O", 0.6622, 0.9084, 0.287], ["O", 0.5775, 0.0012, 0.5879], ["Ga", 0.3885, 0.6719, 0.4137], ["Ga", 0.0278, 0.1977, 0.5446], ["Al", 0.1544, 0.6213, 0.0409], ["Ga", 0.7007, 0.4094, 0.9463], ["O", 0.4255, 0.436, 0.204], ["O", 0.3357, 0.9271, 0.9158], ["Ga", 0.711, 0.6738, 0.0836], ["Ga", 0.8741, 0.2186, 0.0109], ["Ga", 0.4657, 0.7548, 0.157], ["O", 0.0728, 0.8925, 0.7848], ["O", 0.0935, 0.4467, 0.2448], ["O", 0.7182, 0.2553, 0.011], ["O", 0.571, 0.6406, 0.6289], ["Al", 0.6254, 0.3778, 0.6656], ["Ga", 0.9745, 0.8184, 0.9042], ["Al", 0.0988, 0.4399, 0.6208], ["O", 0.8632, 0.929, 0.8644], ["Ga", 0.3492, 0.1713, 0.1256], ["Al", 0.4213, 0.4198, 0.3534], ["Al", 0.7505, 0.908, 0.1605], ["O", 0.033, 0.1198, 0.4126], ["Al", 0.1175, 0.4462, 0.396], ["Ga", 0.1238, 0.6464, 0.7635], ["Al", 0.9315, 0.7338, 0.1793], ["O", 0.5769, 0.6264, 0.1584], ["O", 0.8644, 0.4189, 0.8897], ["O", 0.4796, 0.4187, 0.6316], ["O", 0.0142, 0.0655, 0.6517], ["O", 0.744, 0.5625, 0.979], ["Al", 0.6204, 0.0256, 0.7332], ["O", 0.1207, 0.9214, 0.2468], ["Ga", 0.4644, 0.3907, 0.8634], ["O", 0.6377, 0.866, 0.7559], ["O", 0.2248, 0.1083, 0.8482], ["Al", 0.6223, 0.1308, 0.0092], ["Ga", 0.1104, 0.9324, 0.6334], ["O", 0.3442, 0.6424, 0.5606], ["O", 0.769, 0.7471, 0.2171], ["O", 0.3823, 0.7229, 0.7543], ["Ga", 0.5484, 0.0192, 0.2274], ["Ga", 0.0365, 0.9766, 0.1234], ["Ga", 0.9011, 0.0568, 0.7666], ["Ga", 0.6258, 0.5613, 0.5011], ["O", 0.4322, 0.8489, 0.5688], ["Ga", 0.9744, 0.3369, 0.8052], ["O", 0.1548, 0.7433, 0.6366], ["O", 0.9763, 0.6735, 0.8203], ["O", 0.763, 0.0743, 0.6921], ["O", 0.4788, 0.9141, 0.1271], ["O", 0.8982, 0.7227, 0.019], ["O", 0.089, 0.8973, 0.9956], ["O", 0.103, 0.5558, 0.5022], ["O", 0.7194, 0.6251, 0.3943], ["O", 0.3028, 0.7893, 0.148], ["Ga", 0.2544, 0.433, 0.1968], ["O", 0.4684, 0.0563, 0.7509], ["Ga", 0.4605, 0.2657, 0.5693], ["Al", 0.3579, 0.6598, 0.8868], ["Ga", 0.8729, 0.5921, 0.3581], ["O", 0.4941, 0.7484, 0.3216], ["O", 0.6171, 0.2402, 0.6068], ["O", 0.9119, 0.4566, 0.4201], ["O", 0.678, 0.0492, 0.1251], ["Al", 0.1841, 0.7837, 0.2393], ["O", 0.4924, 0.535, 0.4174], ["O", 0.2714, 0.4459, 0.3596], ["O", 0.1039, 0.3388, 0.5013], ["O", 0.44, 0.6678, 0.0112], ["O", 0.27, 0.9402, 0.6622], ["O", 0.7393, 0.0775, 0.4275], ["Ga", 0.1835, 0.9568, 0.8764], ["O", 0.0879, 0.7071, 0.1516], ["O", 0.1038, 0.3162, 0.922], ["O", 0.2739, 0.5405, 0.0857], ["Ga", 0.3281, 0.9278, 0.0744], ["Al", 0.4139, 0.0004, 0.615], ["O", 0.7195, 0.453, 0.5762], ["O", 0.9767, 0.7135, 0.3577], ["Al", 0.4693, 0.5314, 0.0913], ["O", 0.1757, 0.5049, 0.7309], ["O", 0.2469, 0.0597, 0.088], ["O", 0.0979, 0.2866, 0.7018], ["O", 0.4615, 0.1592, 0.2288], ["Ga", 0.7507, 0.1555, 0.555], ["Al", 0.4023, 0.1349, 0.3818], ["Al", 0.981, 0.4655, 0.1477], ["O", 0.6882, 0.8292, 0.0334], ["Ga", 0.1389, 0.0149, 0.3786], ["Al", 0.6574, 0.7593, 0.3401], ["Al", 0.4301, 0.5817, 0.6735], ["Al", 0.6348, 0.9736, 0.4452], ["O", 0.888, 0.571, 0.1982], ["O", 0.9035, 0.8994, 0.1612], ["O", 0.6212, 0.3733, 0.8121], ["Ga", 0.709, 0.8946, 0.8945], ["Al", 0.3095, 0.785, 0.6373], ["O", 0.2372, 0.7182, 0.3657], ["O", 0.365, 0.2761, 0.8241], ["Ga", 0.3838, 0.0921, 0.8742], ["O", 0.108, 0.8877, 0.4812], ["O", 0.2366, 0.2857, 0.1308], ["O", 0.4495, 0.2863, 0.4125], ["O", 0.2715, 0.0832, 0.3398], ["O", 0.8732, 0.2563, 0.5646], ["Al", 0.8656, 0.4074, 0.5522], ["Ga", 0.2069, 0.2632, 0.814], ["O", 0.4666, 0.1498, 0.0005], ["O", 0.6618, 0.8237, 0.4826], ["O", 0.3789, 0.134, 0.5467], ["Ga", 0.1045, 0.7159, 0.4704], ["O", 0.4078, 0.5289, 0.8181], ["O", 0.5042, 0.0207, 0.3813], ["Ga", 0.905, 0.576, 0.932], ["Ga", 0.0959, 0.2502, 0.0665], ["Ga", 0.5801, 0.8052, 0.6183], ["O", 0.2054, 0.6768, 0.9065], ["O", 0.6519, 0.0458, 0.8883], ["O", 0.9106, 0.1915, 0.8557], ["O", 0.0354, 0.5281, 0.0191], ["O", 0.951, 0.3239, 0.1056], ["O", 0.536, 0.4286, 0.0008]]}, "structure_after_r2scan": {"lattice_angstrom": [[11.208, -0.016, 0.273], [-0.016, 11.51, 0.153], [0.273, 0.153, 12.203]], "sites_fractional": [["O", 0.9581, 0.4464, 0.6714], ["O", 0.9955, 0.1187, 0.0664], ["O", 0.6796, 0.924, 0.2822], ["O", 0.5871, 0.022, 0.5844], ["Ga", 0.3979, 0.665, 0.4179], ["Ga", 0.0189, 0.1896, 0.5334], ["Al", 0.1554, 0.6206, 0.0459], ["Ga", 0.6943, 0.4112, 0.944], ["O", 0.4241, 0.4317, 0.2036], ["O", 0.3464, 0.9181, 0.9215], ["Ga", 0.6733, 0.6758, 0.0744], ["Ga", 0.872, 0.2155, 0.0088], ["Ga", 0.453, 0.7607, 0.1963], ["O", 0.0858, 0.8848, 0.7823], ["O", 0.0838, 0.4422, 0.2533], ["O", 0.7131, 0.2529, 0.998], ["O", 0.5816, 0.6435, 0.6171], ["Al", 0.6118, 0.3953, 0.6672], ["Ga", 0.9786, 0.817, 0.8947], ["Al", 0.1135, 0.4348, 0.6223], ["O", 0.8653, 0.9273, 0.8519], ["Ga", 0.3033, 0.1398, 0.1845], ["Al", 0.4255, 0.4186, 0.3454], ["Al", 0.7474, 0.9075, 0.1446], ["O", 0.0203, 0.1167, 0.4077], ["Al", 0.1062, 0.439, 0.4024], ["Ga", 0.1414, 0.6532, 0.7656], ["Al", 0.9165, 0.7309, 0.1451], ["O", 0.5428, 0.6289, 0.1639], ["O", 0.8649, 0.4232, 0.8881], ["O", 0.4573, 0.4216, 0.6284], ["O", 0.0203, 0.0695, 0.6499], ["O", 0.7401, 0.5565, 0.9971], ["Al", 0.622, 0.0273, 0.7288], ["O", 0.1086, 0.9153, 0.2537], ["Ga", 0.4625, 0.3904, 0.873], ["O", 0.6425, 0.8672, 0.7453], ["O", 0.2267, 0.1018, 0.8571], ["Al", 0.6191, 0.1238, 0.9977], ["Ga", 0.1144, 0.9326, 0.633], ["O", 0.3478, 0.6512, 0.5584], ["O", 0.75, 0.7472, 0.1966], ["O", 0.3479, 0.7118, 0.7492], ["Ga", 0.5532, 0.0267, 0.2277], ["Ga", 0.0524, 0.972, 0.1155], ["Ga", 0.9011, 0.0644, 0.7652], ["Ga", 0.6331, 0.5694, 0.4947], ["O", 0.4485, 0.8572, 0.578], ["Ga", 0.9751, 0.3403, 0.8039], ["O", 0.1519, 0.7468, 0.6323], ["O", 0.9855, 0.665, 0.8202], ["O", 0.7661, 0.0853, 0.6897], ["O", 0.4736, 0.9139, 0.1473], ["O", 0.896, 0.7212, 0.0021], ["O", 0.09, 0.8922, 0.9867], ["O", 0.1204, 0.5446, 0.5081], ["O", 0.7385, 0.6418, 0.3951], ["O", 0.2938, 0.7781, 0.16], ["Ga", 0.2505, 0.4217, 0.2047], ["O", 0.4662, 0.0586, 0.7481], ["Ga", 0.4557, 0.2717, 0.5616], ["Al", 0.365, 0.6577, 0.8815], ["Ga", 0.896, 0.6012, 0.3575], ["O", 0.5083, 0.7574, 0.3389], ["O", 0.6079, 0.255, 0.6132], ["O", 0.9293, 0.4638, 0.4276], ["O", 0.6799, 0.0479, 0.1103], ["Al", 0.1566, 0.7666, 0.2574], ["O", 0.4996, 0.5307, 0.412], ["O", 0.2672, 0.4336, 0.3594], ["O", 0.1059, 0.3287, 0.5106], ["O", 0.4508, 0.6622, 0.9915], ["O", 0.2749, 0.943, 0.6621], ["O", 0.7415, 0.1048, 0.4273], ["Ga", 0.1945, 0.9463, 0.8721], ["O", 0.0792, 0.7082, 0.147], ["O", 0.1055, 0.3193, 0.9283], ["O", 0.2743, 0.5339, 0.0923], ["Ga", 0.3315, 0.9124, 0.0713], ["Al", 0.4202, 0.0083, 0.6172], ["O", 0.7199, 0.458, 0.5725], ["O", 0.0191, 0.7089, 0.3652], ["Al", 0.4467, 0.5338, 0.0851], ["O", 0.2098, 0.5182, 0.7056], ["O", 0.2298, 0.036, 0.0994], ["O", 0.1154, 0.3032, 0.7173], ["O", 0.4544, 0.1589, 0.2288], ["Ga", 0.7389, 0.166, 0.5579], ["Al", 0.4055, 0.1389, 0.3848], ["Al", 0.9736, 0.4626, 0.1558], ["O", 0.6804, 0.8302, 0.0203], ["Ga", 0.1261, 0.0071, 0.3754], ["Al", 0.6726, 0.7763, 0.3411], ["Al", 0.371, 0.5562, 0.6768], ["Al", 0.6426, 0.9905, 0.4437], ["O", 0.8895, 0.5789, 0.2076], ["O", 0.9054, 0.8927, 0.1426], ["O", 0.6218, 0.3889, 0.8078], ["Ga", 0.7049, 0.8898, 0.8827], ["Al", 0.3163, 0.7905, 0.6314], ["O", 0.2503, 0.7134, 0.3664], ["O", 0.3728, 0.2711, 0.8305], ["Ga", 0.3934, 0.0955, 0.8785], ["O", 0.1249, 0.8924, 0.4857], ["O", 0.2207, 0.2738, 0.1456], ["O", 0.4593, 0.2869, 0.4097], ["O", 0.264, 0.0968, 0.3349], ["O", 0.8717, 0.2623, 0.5667], ["Al", 0.8724, 0.4144, 0.5578], ["Ga", 0.2106, 0.2579, 0.8264], ["O", 0.4653, 0.1355, 0.0009], ["O", 0.679, 0.8418, 0.4766], ["O", 0.3741, 0.1355, 0.5406], ["Ga", 0.1264, 0.7059, 0.4833], ["O", 0.4053, 0.5243, 0.8175], ["O", 0.5065, 0.0221, 0.3807], ["Ga", 0.9078, 0.5722, 0.9357], ["Ga", 0.0886, 0.2542, 0.0663], ["Ga", 0.5986, 0.8022, 0.6113], ["O", 0.2059, 0.6664, 0.9123], ["O", 0.6508, 0.0425, 0.8785], ["O", 0.9142, 0.1922, 0.8555], ["O", 0.032, 0.5263, 0.0305], ["O", 0.937, 0.3247, 0.1064], ["O", 0.5272, 0.4273, 0.0021]]}, "run_times": ["r²SCAN and HSE06 on the channel's crystal in our DFT code (8 atoms): 9 s on 16 vCPUs (AMD EPYC).", "melt, quench and vibrations of the glass with PET-MAD, 6 runs (125 atoms): 1,431 to 3,516 s each on 4 vCPUs (AMD EPYC, Intel Xeon).", "r²SCAN relaxation of the glass in our DFT code, 6 runs (125 atoms): 185 to 654 s each on 16 vCPUs (AMD EPYC, Intel Xeon).", "levels of the glass in our DFT code, once with HSE06 and twice with dielectric-dependent PBE0, 6 runs (125 atoms): 289 to 630 s each on 16 vCPUs (AMD EPYC, Intel Xeon).", "melt and quench of the insulator on the channel with PET-MAD, 10 runs (250 atoms): 720 to 1,575 s each on 16 vCPUs (AMD EPYC, Intel Xeon).", "r²SCAN relaxation of the stack in our DFT code, 10 runs (250 atoms): 101 to 225 s each on 16 vCPUs (AMD EPYC, Intel Xeon)."]}